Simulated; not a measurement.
{"formula": "Cu2AuGaTe4", "space_group": "I-42m", "property": "surface energy and work function", "of": {"face": "(1 0 1)", "terminations": ["Au, with Te at 0.64 Å beneath it as cut", "Te, with Cu at 0.70 Å, Te at 1.44 Å and Ga at 2.04 Å beneath it as cut"]}, "method": {"name": "r²SCAN+rVV10 on a slab", "program": "dft", "known_error": "In our r²SCAN tests, work functions were 0.2 eV too low on average and up to 0.7 (37 faces of 16 crystals), and five elements' mean surface energies within 21% of measurement; compounds' are untested."}, "notes": ["The surface stress is rough: in our test on one face of a metal, it went from 0.8 to 1.9 N/m with the mesh and the thickness.", "The cut breaks 5.0 Au–Te (2.68 Å) and 5.0 Cu–Te (2.53 Å) bonds per nm², for the two new faces together.", "The slab's two sides differ, so its energy and stress are their means, and any pair of numbers is in the order of the terminations.", "The slab is bare and stoichiometric. A learned potential (PET-OMat) chose its cut and starting positions, from which r²SCAN+rVV10 relaxed it, with its middle held. A reconstruction may have been missed, and no other thickness was tried.", "The values leave out spin–orbit coupling."], "caution": "Some of these results are doubtful; see the notes after them.", "values": {"mean_surface_energy_J_per_m2": 0.55, "work_function_eV": [5.18, 5.42], "mean_tensile_surface_stress_averaged_over_directions_N_per_m": 0.5, "outer_atoms_move_out_from_slab_middle_A": [{"Au": -1.06}, {"Te": -0.14}]}, "structure": {"cell": {"a": 6.013, "c": 11.877}, "sites": [["Cu", "4d", 0, 0.5, 0.25], ["Au", "2a", 0, 0, 0], ["Ga", "2b", 0, 0, 0.5], ["Te", "8i", 0.2462, 0.2462, 0.3658]], "relaxed_in": "r²SCAN+rVV10", "starting_structure": "a calculated one from the Alexandria database", "slab": {"atoms": 24, "thickness_A": 16.1, "surface_cell": {"a": 6.01, "b": 7.3, "gamma": 114.3}}}, "ground_state": {"method": "r²SCAN+rVV10", "program": "dft", "energy_above_hull_meV_per_atom": 46, "magnetic_order": "none"}, "notes_on_the_results": {"notes": ["Relaxing forms new Cu–Au bonds of 2.75 Å.", "It moves Au atoms by up to 1.3 Å, so the values are of a face that has rearranged, and may no longer end as it was cut.", "Another cut of this face gives 0.52 J/m²."]}, "run_times": {"this_property": ["The learned potential PET-OMat, first guess at the structure, which DFT may not use (8 atoms): 9 s on 4 vCPUs (AMD EPYC).", "The learned potential PET-OMat, screening and relaxations of candidate slabs, 4 runs (at most 112 atoms): from 37 s (1 face) to 4.4 min (13 faces) on 16 vCPUs, summing to 6.8 min.", "r²SCAN+rVV10 relaxation in a fixed cell, 4 runs (cell with vacuum): from 49 s (24 atoms, 36 k-points, 6 steps) to 4.4 min (48 atoms, 18 k-points, 7 steps) on 16 vCPUs, summing to 11 min.", "r²SCAN+rVV10 single point, 8 runs: from 62 s (8 atoms, 891 k-points) to 3.3 min (40 atoms, 36 k-points, cell with vacuum) on 16 vCPUs (Intel Xeon), summing to 16 min.", "Together these used 9.1 vCPU-hours.", "These runs were for 4 cuts of its faces together."]}}